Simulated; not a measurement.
{"formula": "KGaSe2", "space_group": "C2/c", "property": "band gap under pressure", "method": {"name": "r²SCAN+rVV10, from cells of slightly less and more volume with the shape and atoms relaxed, at 0 K", "program": "dft", "known_error": "In our tests of r²SCAN on nine mostly stiff crystals without moments, the gap's dE/d ln V was on average 1.0 eV from the measured one and its dE/dP 7 meV per GPa, though a soft crystal's error per GPa can be many times that."}, "notes": ["The remaining notes are on the crystal's structure and ground state.", "The gap in r²SCAN+rVV10 is typically 20 to 30% too narrow, by our tests."], "values": {"gap_slope_with_pressure_meV_per_GPa": 116, "gap_slope_with_log_volume_eV": -3.5, "least_direct_gap_slope_with_log_volume_eV": -3.5, "hydrostatic_bulk_modulus_GPa": 30.2}, "structure": {"cell": {"a": 10.878, "b": 10.877, "c": 15.364, "beta": 100.21}, "sites": [["K", "8f", 0.0357, 0.1872, 0.3912], ["K", "8f", 0.216, 0.438, 0.1137], ["Ga", "8f", 0.1018, 0.1889, 0.6624], ["Ga", "8f", 0.1456, 0.4363, 0.8375], ["Se", "4e", 0, 0.4279, 0.25], ["Se", "4e", 0, 0.9468, 0.25], ["Se", "8f", 0.0464, 0.3129, 0.9354], ["Se", "8f", 0.2042, 0.0624, 0.5669], ["Se", "8f", 0.2405, 0.1876, 0.2499]], "relaxed_in": "r²SCAN+rVV10", "starting_structure": "a calculated one from the Materials Cloud three-dimensional crystals database, as copied in the data set Massive Atomic Diversity"}, "ground_state": {"method": "r²SCAN+rVV10", "program": "dft", "energy_above_hull_meV_per_atom": 0, "band_gap_eV": 2.42, "magnetic_order": "none"}, "notes_on_the_results": {"notes": ["With 2% less and more volume (steps of 0.02 in ln V), and the shape and atoms relaxed, the pressure changes by +0.63 and −0.57 GPa, which is a bulk modulus of 30.2 GPa. Each 1% of volume changes a by 0.31%, b by 0.31% and c by 0.38%, and the angles too.", "The r²SCAN+rVV10 gap changes by +71 meV when squeezed and by −69 meV when stretched, so dE/d ln V is −3.50 eV and dE/dP is 116.0 meV per GPa.", "The gap stays direct, so the least direct gap has nearly the same slope."]}, "run_times": {"this_property": ["r²SCAN+rVV10 relaxation in a fixed cell, 7 runs (32 atoms, 48 k-points): from 32 s (1 step) to 2.3 min (5 steps) on 16 vCPUs (Intel Xeon), summing to 9.4 min.", "r²SCAN+rVV10 single point with band energies, 3 runs (32 atoms, 16 k-points, bands at 31 k-points): 34 to 46 s each on 16 vCPUs (Intel Xeon), summing to 1.9 min.", "Together these used 3.0 vCPU-hours."]}}